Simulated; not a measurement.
{"formula": "InAsO3", "space_group": "R3m", "property": "band gap", "method": {"name": "HSE06, without phonons or spin–orbit coupling, but for the values that name the coupling", "program": "dft"}, "notes": ["HSE06's band edges were sought on its k-mesh, at points where the ground state's bands lie at or near their edges, and where its own levels pointed to a narrower gap. So a place that symmetry doesn't fix is usually taken from those bands, and is only rough.", "Coordinates of k are in the reciprocal axes of the conventional cell."], "values": {"band_gap_eV": 4.29, "gap_type": "indirect", "valence_top_at": "near k = (0.35, 0.34, 0)", "conduction_bottom_at": "Γ", "least_direct_gap_eV": 4.98, "least_direct_gap_at": "Γ", "band_gap_with_spin_orbit_eV": 4.29}, "structure": {"cell": {"a": 5.813, "c": 7.986}, "sites": [["In", "3a", 0, 0, 0], ["As", "3a", 0, 0, 0.3554], ["O", "9b", 0.1885, 0.8115, 0.8898]], "relaxed_in": "r²SCAN", "starting_structure": "a calculated one from the Alexandria database"}, "ground_state": {"method": "r²SCAN", "program": "dft", "energy_above_hull_meV_per_atom": 39, "band_gap_eV": 3.4, "magnetic_order": "none"}, "notes_on_the_results": {"notes": ["Spin–orbit coupling doesn't change the gap in r²SCAN on this structure, and so is taken not to change HSE06's."], "on_the_method": {"known_error": "In our tests on crystals other than halides to which it gave 4 to 6 eV, HSE06 missed 14 measured band gaps by 0.4 eV on average, nearly always too narrow, and 28 edges of absorption by as much, either way."}}, "run_times": {"this_property": ["HSE06 single point with band energies (5 atoms, 80 k-points, bands at 3 k-points): 11 s on 16 vCPUs (AMD EPYC).", "r²SCAN+SOC single point with band energies (5 atoms, 112 k-points, with a search for the band edges over many further k-points): 8 s on 16 vCPUs (AMD EPYC).", "Together these used 5.1 vCPU-minutes.", "Of these, the runs added for a study of the band edges with spin–orbit coupling (methods run: r²SCAN+SOC) used 2.1 vCPU-minutes.", "A calculation may also rest on runs that weren't added for it."]}}